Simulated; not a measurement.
{"formula": "CsLiTeBr6", "space_group": "P312", "property": "refractive index and optical absorption", "method": {"name": "r²SCAN+rVV10 by independent particles, moved to HSE06's gap, without excitons, local fields, phonons or spin–orbit coupling", "program": "dft", "known_error": "In our tests on 54 crystals with direct gaps over 1.2 eV, it missed the refractive index measured below the gap by 3% on average, while Abbe numbers were about a quarter too high, and absorption near the edge was often only half the measured."}, "notes": ["The onsets share the error of HSE06's gap. In our tests on 150 semiconductors to which it gave 1 to 4 eV, HSE06 missed the measured gap by 0.3 eV on average, and was up to about 1 eV too narrow in ionic ones.", "Coordinates of k are in the reciprocal axes of the conventional cell.", "The remaining notes are on the crystal's structure and ground state.", "The gap of a halide in r²SCAN+rVV10 is typically 25 to 35% too narrow, by our tests.", "With spin–orbit coupling a gap in r²SCAN+rVV10 is usually too narrow, so it needn't be nearer the real one than the gap without."], "caution": "Some of these results are doubtful; see the notes after them.", "values": {"refractive_index_at_long_wavelengths": 2.06, "electronic_permittivity": 4.25, "refractive_index_at_589_nm": 2.23, "refractive_index_at_589_nm_by_polarisation": {"across c": 2.25, "along c": 2.19}, "birefringence_at_long_wavelengths": 0.034, "birefringence_at_589_nm": 0.059, "abbe_number": 7.3, "onset_of_direct_absorption_at_1_per_μm_eV": 3.38, "onset_above_band_gap_eV": 0.06, "onset_of_direct_absorption_at_10_per_μm_eV": 3.38, "direct_absorption_at_589_nm_per_μm": 0, "efficiency_of_an_ideal_solar_cell_0.5_μm_thick_by_direct_absorption_percent": 1.8}, "structure": {"cell": {"a": 6.945, "c": 8.165}, "sites": [["Cs", "1a", 0, 0, 0], ["Li", "1d", "1/3", "2/3", 0.5], ["Te", "1f", "2/3", "1/3", 0.5], ["Br", "6l", 0.3626, -0.0011, 0.6916]], "relaxed_in": "r²SCAN+rVV10", "starting_structure": "a calculated one from the Alexandria database"}, "ground_state": {"method": "r²SCAN+rVV10", "program": "dft", "energy_above_hull_meV_per_atom": 72, "magnetic_order": "none"}, "notes_on_the_results": {"notes": ["Every transition is moved up by 0.47 eV, which makes the least direct gap 3.38 eV, as in HSE06. The band gap in HSE06 is 3.31 eV, and without phonons nothing is absorbed between the two.", "The transition across r²SCAN+rVV10's least direct gap, at a point near k = (0.33, 0.33, 0.33), is allowed: its Kane energy 2|p|²/m is 1.13 eV, as a mean over polarisations (1.7 across c and 0.00 along c).", "Up to 10 eV, the mean ε₂, smoothed by 0.1 eV, has peaks of 11 at 3.6 eV, 8.4 at 5.1 eV and 4.6 at 9.5 eV.", "Spin–orbit coupling, which is left out, narrows the least direct gap by 0.41 eV, and may move the onsets by as much. A solar cell's efficiency could be far from this one."]}, "run_times": {"this_property": ["HSE06 single point with band energies (9 atoms, 48 k-points, bands at 6 k-points): 36 s on 16 vCPUs (Intel Xeon).", "r²SCAN+rVV10 single point with independent-particle optics (9 atoms, 4×4×4 k-mesh, 93 bands, k·p interpolation between the k-points): 52 s on 4 vCPUs (Intel Xeon).", "r²SCAN+rVV10 single point with independent-particle optics (9 atoms, 4×4×4 k-mesh, 1 k-point for the optics, 23 empty bands): 39 s on 4 vCPUs (Intel Xeon).", "Together these used 16 vCPU-minutes."]}}